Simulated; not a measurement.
{"series": "The ions of Hf(NH2)3X, in the gas", "what_changes": "the ligand X", "about": "These values are gathered from the members' own records, and the series may have further members that aren't given here. A pair of members is compared in the methods that have both. The methods disagree on it if two put it in opposite orders, each by more than any stated margin, and it's otherwise too close to tell if one is within that margin. Signs are counted likewise. A percentage is null where the mean size is within the margin. Agreement between methods doesn't show that they're right.", "quantities": [{"quantity": "the vertical ionisation energy, in eV", "methods_and_checks": ["Single points in PySCF, in a triple-zeta basis with diffuse functions (quadruple zeta for CCSD(T)), on ωB97X-D3(BJ) structures, with a shared spin–orbit shift and, unless the value is vertical, zero-point energy. A member may never have been made. The check that follows covers only the members that are marked as within it. On 24 measured vertical ionisation energies of transition metals' compounds (d⁰ and d¹⁰ halides and oxides, metallocenes and two carbonyls), ωB97M-V is off by a mean of 0.22 eV (2.3%), which passes the limit of 5% that was set beforehand, as do its trends."], "members": [{"member": "HfCp(NH2)3 (X = Cp)", "ωB97M-V": 8.6, "PBE0-D3(BJ)": 8.17, "r²SCAN-D4": 7.94, "B2GP-PLYP-D3(BJ)": 8.58}, {"member": "HfCl(NH2)3 (X = Cl)", "ωB97M-V": 9.66, "PBE0-D3(BJ)": 9.15, "r²SCAN-D4": 8.85, "B2GP-PLYP-D3(BJ)": 9.46, "CCSD(T)": 9.7}, {"member": "Hf(NH2)4 (X = NH2, amido)", "ωB97M-V": 9.04, "PBE0-D3(BJ)": 8.51, "r²SCAN-D4": 8.16, "B2GP-PLYP-D3(BJ)": 8.9, "CCSD(T)": 9.06}, {"member": "Hf(NH2)3(NMe2) (X = NMe2, dimethylamido)", "ωB97M-V": 8.01, "PBE0-D3(BJ)": 7.79, "r²SCAN-D4": 7.58, "B2GP-PLYP-D3(BJ)": 8.03, "CCSD(T)": 8.13}], "agreement": {"margin": 0.05, "all methods": {"on_each_member's_sign": {"agree": 4, "disagree": 0}, "on_each_pair's_order": {"agree": 6, "disagree": 0}}, "PBE0-D3(BJ) against ωB97M-V": {"on_each_member's_sign": {"agree": 4, "disagree": 0}, "on_each_pair's_order": {"agree": 6, "disagree": 0}, "mean_difference": -0.422, "mean_absolute_difference_as_percent_of_the_mean_size": 4.8, "mean_absolute_difference_in_changes_between_members_as_percent_of_their_mean_size": 18.7}, "r²SCAN-D4 against ωB97M-V": {"on_each_member's_sign": {"agree": 4, "disagree": 0}, "on_each_pair's_order": {"agree": 6, "disagree": 0}, "mean_difference": -0.695, "mean_absolute_difference_as_percent_of_the_mean_size": 7.9, "mean_absolute_difference_in_changes_between_members_as_percent_of_their_mean_size": 27.8}, "B2GP-PLYP-D3(BJ) against ωB97M-V": {"on_each_member's_sign": {"agree": 4, "disagree": 0}, "on_each_pair's_order": {"agree": 6, "disagree": 0}, "mean_difference": -0.085, "mean_absolute_difference_as_percent_of_the_mean_size": 1.1, "mean_absolute_difference_in_changes_between_members_as_percent_of_their_mean_size": 14.5}, "CCSD(T) against ωB97M-V": {"on_each_member's_sign": {"agree": 3, "disagree": 0}, "on_each_pair's_order": {"agree": 3, "disagree": 0}, "mean_difference": 0.06, "mean_absolute_difference_as_percent_of_the_mean_size": 0.7, "mean_absolute_difference_in_changes_between_members_as_percent_of_their_mean_size": 6.1}}}, {"quantity": "the adiabatic ionisation energy, in eV", "methods_and_checks": ["Single points in PySCF, in a triple-zeta basis with diffuse functions (quadruple zeta for CCSD(T)), on ωB97X-D3(BJ) structures, with a shared spin–orbit shift and, unless the value is vertical, zero-point energy. A member may never have been made. Each ion has the lowest form that any start reached. Other isomers weren't searched for, and may lie lower. The check that follows covers only the members that are marked as within it. On 23 measured adiabatic ionisation energies of transition metals' compounds (small oxides, carbonyls, Cp compounds and three monofluorides), ωB97M-V is off by a mean of 0.22 eV (2.9%), which passes the limit of 5% that was set beforehand, as do its trends."], "members": [{"member": "HfCp(NH2)3 (X = Cp)", "ωB97M-V": 7.92, "PBE0-D3(BJ)": 7.63, "r²SCAN-D4": 7.54, "B2GP-PLYP-D3(BJ)": 7.85}, {"member": "HfCl(NH2)3 (X = Cl)", "ωB97M-V": 8.81, "PBE0-D3(BJ)": 8.51, "r²SCAN-D4": 8.38, "B2GP-PLYP-D3(BJ)": 8.74, "CCSD(T)": 8.83}, {"member": "Hf(NH2)4 (X = NH2, amido)", "ωB97M-V": 8.31, "PBE0-D3(BJ)": 8.03, "r²SCAN-D4": 7.88, "B2GP-PLYP-D3(BJ)": 8.26, "CCSD(T)": 8.33}, {"member": "Hf(NH2)3(NMe2) (X = NMe2, dimethylamido)", "ωB97M-V": 7.21, "PBE0-D3(BJ)": 7.02, "r²SCAN-D4": 6.93, "B2GP-PLYP-D3(BJ)": 7.21, "CCSD(T)": 7.31}], "agreement": {"margin": 0.05, "all methods": {"on_each_member's_sign": {"agree": 4, "disagree": 0}, "on_each_pair's_order": {"agree": 6, "disagree": 0}}, "PBE0-D3(BJ) against ωB97M-V": {"on_each_member's_sign": {"agree": 4, "disagree": 0}, "on_each_pair's_order": {"agree": 6, "disagree": 0}, "mean_difference": -0.265, "mean_absolute_difference_as_percent_of_the_mean_size": 3.3, "mean_absolute_difference_in_changes_between_members_as_percent_of_their_mean_size": 6.6}, "r²SCAN-D4 against ωB97M-V": {"on_each_member's_sign": {"agree": 4, "disagree": 0}, "on_each_pair's_order": {"agree": 6, "disagree": 0}, "mean_difference": -0.38, "mean_absolute_difference_as_percent_of_the_mean_size": 4.7, "mean_absolute_difference_in_changes_between_members_as_percent_of_their_mean_size": 9.6}, "B2GP-PLYP-D3(BJ) against ωB97M-V": {"on_each_member's_sign": {"agree": 4, "disagree": 0}, "on_each_pair's_order": {"agree": 6, "disagree": 0}, "mean_difference": -0.0475, "mean_absolute_difference_as_percent_of_the_mean_size": 0.6, "mean_absolute_difference_in_changes_between_members_as_percent_of_their_mean_size": 4.4}, "CCSD(T) against ωB97M-V": {"on_each_member's_sign": {"agree": 3, "disagree": 0}, "on_each_pair's_order": {"agree": 3, "disagree": 0}, "mean_difference": 0.0467, "mean_absolute_difference_as_percent_of_the_mean_size": 0.6, "mean_absolute_difference_in_changes_between_members_as_percent_of_their_mean_size": 5.0}}}, {"quantity": "the adiabatic electron affinity, in eV", "methods_and_checks": ["Single points in PySCF, in a triple-zeta basis with diffuse functions (quadruple zeta for CCSD(T)), on ωB97X-D3(BJ) structures, with a shared spin–orbit shift and, unless the value is vertical, zero-point energy. A member may never have been made. Each ion has the lowest form that any start reached. Other isomers weren't searched for, and may lie lower. The check that follows covers only the members that are marked as within it. On 36 measured adiabatic electron affinities of transition metals' compounds (mostly oxides and carbonyls, with only two halides), ωB97M-V is off by a mean of 0.20 eV (9.8%), which passes the limit of 12% that was set beforehand, as do its trends."], "members": [{"member": "HfCp(NH2)3 (X = Cp)", "note": "In ωB97M-V the anion lies above the neutral and a free electron, so it's at best metastable.", "ωB97M-V": -0.84, "PBE0-D3(BJ)": -0.79, "r²SCAN-D4": -0.71, "B2GP-PLYP-D3(BJ)": -0.8}, {"member": "HfCl(NH2)3 (X = Cl)", "note": "In ωB97M-V the anion lies above the neutral and a free electron, so it's at best metastable.", "ωB97M-V": -0.37, "PBE0-D3(BJ)": -0.37, "r²SCAN-D4": -0.33, "B2GP-PLYP-D3(BJ)": -0.36, "CCSD(T)": -0.23}, {"member": "Hf(NH2)4 (X = NH2, amido)", "note": "No form of Hf(NH2)4⁻ was found that holds its electron and lies less than 1 eV above Hf(NH2)4, in ωB97X-D3(BJ) and without zero-point energy."}, {"member": "Hf(NH2)3(NMe2) (X = NMe2, dimethylamido)", "note": "No form of Hf(NH2)3(NMe2)⁻ was found that holds its electron and lies less than 1 eV above Hf(NH2)3(NMe2), in ωB97X-D3(BJ) and without zero-point energy."}], "agreement": {"margin": 0.05, "all methods": {"on_each_member's_sign": {"agree": 2, "disagree": 0}, "on_each_pair's_order": {"agree": 1, "disagree": 0}}, "PBE0-D3(BJ) against ωB97M-V": {"on_each_member's_sign": {"agree": 2, "disagree": 0}, "on_each_pair's_order": {"agree": 1, "disagree": 0}, "mean_difference": 0.025, "mean_absolute_difference_as_percent_of_the_mean_size": 4.1, "mean_absolute_difference_in_changes_between_members_as_percent_of_their_mean_size": 10.6}, "r²SCAN-D4 against ωB97M-V": {"on_each_member's_sign": {"agree": 2, "disagree": 0}, "on_each_pair's_order": {"agree": 1, "disagree": 0}, "mean_difference": 0.085, "mean_absolute_difference_as_percent_of_the_mean_size": 14.0, "mean_absolute_difference_in_changes_between_members_as_percent_of_their_mean_size": 19.1}, "B2GP-PLYP-D3(BJ) against ωB97M-V": {"on_each_member's_sign": {"agree": 2, "disagree": 0}, "on_each_pair's_order": {"agree": 1, "disagree": 0}, "mean_difference": 0.025, "mean_absolute_difference_as_percent_of_the_mean_size": 4.1, "mean_absolute_difference_in_changes_between_members_as_percent_of_their_mean_size": 6.4}}}, {"quantity": "the peak of the total cross section for ionisation by electrons, in Å²", "methods_and_checks": ["The binary-encounter-Bethe (BEB) model, on PySCF's Hartree–Fock orbitals with its threshold moved to DFT's ionisation energy, or on G₀W₀'s levels from ωB97X-D3(BJ). Both have core potentials beyond Ne. On 1 measured peak cross section of a transition metal's compound, BEB on Hartree–Fock's levels is off by 0.30 Å² (2.0%), but that is too few to judge."], "members": [{"member": "HfCp(NH2)3 (X = Cp)", "BEB on Hartree–Fock's levels": 22.6, "BEB on G₀W₀'s levels": 26.1}, {"member": "HfCl(NH2)3 (X = Cl)", "BEB on Hartree–Fock's levels": 14.8, "BEB on G₀W₀'s levels": 16.9}, {"member": "Hf(NH2)4 (X = NH2, amido)", "BEB on Hartree–Fock's levels": 15.0, "BEB on G₀W₀'s levels": 16.9}, {"member": "Hf(NH2)3(NMe2) (X = NMe2, dimethylamido)", "BEB on Hartree–Fock's levels": 19.9, "BEB on G₀W₀'s levels": 22.8}], "agreement": {"BEB on G₀W₀'s levels against BEB on Hartree–Fock's levels": {"on_each_member's_sign": {"agree": 4, "disagree": 0}, "on_each_pair's_order": {"agree": 5, "disagree": 0, "too_close_to_tell": 1}, "mean_difference": 2.6, "mean_absolute_difference_as_percent_of_the_mean_size": 14.4, "mean_absolute_difference_in_changes_between_members_as_percent_of_their_mean_size": 19.8}}}, {"quantity": "the mean static electronic polarisability, in Å³", "methods_and_checks": ["ωB97M-V without its VV10 term, in PySCF, with all electrons in x2c-TZVPPall and diffuse functions. The polarisability is the electronic part alone, from the dipole in small static fields. The check that follows covers only the members that are marked as within it. On 16 measured polarisabilities (of hydrides, halides, three metallocenes and OsO4), ωB97M-V is off by a mean of 0.31 Å³ (3.6%), which passes the limit of 6% that was set beforehand, as do its trends."], "members": [{"member": "HfCp(NH2)3 (X = Cp)", "ωB97M-V": 17.7}, {"member": "HfCl(NH2)3 (X = Cl)", "ωB97M-V": 12.3}, {"member": "Hf(NH2)4 (X = NH2, amido)", "ωB97M-V": 11.9}, {"member": "Hf(NH2)3(NMe2) (X = NMe2, dimethylamido)", "ωB97M-V": 15.8}]}]}